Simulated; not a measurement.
{"material": "amorphous SiO₂/largely crystalline HfO₂ with an oxide layer of 75% Ge and 25% Gd", "family": "dipole layers between amorphous silica and largely crystalline hafnia", "design": {"dopant": "Gd", "codopant": "Ge", "share": 75}, "added_cations_1e14_per_cm2": {"Gd": 1.81, "Ge": 5.44}, "method": "Learned potentials made this structure. NEP89 quenched the two films, and PET-MAD relaxed them, and then, with every mass set to 25 u, melted the middle of the stack at 5000 K, held it at 3200 K for 4.5 ps, cooled it to 1400 K in 9 ps and then to 100 K, and relaxed it. r²SCAN in VASP at 420 eV (PAW, Γ point, dipole correction) then relaxed it for up to 12 steps, towards 0.12 eV/Å. Atoms tagged 0 stayed where the potentials put them, and those tagged 2 moved as one body. A threshold shift is the vacuum step of a blank, which is the same stack with a layer of HfO₂, less this stack's. The learned potential is poor for open 4f shells, so it melted Y in place of Gd, and only the DFT relaxation tells the two apart. There Gd is trivalent, with its 4f electrons held in the core, so their levels are left out of the gap. Our DFT code has no PAW file of Eu, Gd or Yb with 4f in the core, so VASP calculated these cells. The undoped ones are our DFT code's.", "check_against_measurements": "This method missed its check: for six elements, differences between mean shifts were 0.32 V off, where 0.25 was allowed and predicting no change gives 0.44. That supports a large change's direction, and not its size. The other quantities are unchecked. Measured with Gd alone, in other stacks: about −0.35 V from a cap of unknown dose, though +0.11 V without the gate's silicon overlayer (Caraveo-Frescas et al., Applied Physics Letters, 2012). No measured shift was compared for Ge.", "limits": "There is no silicon channel, gate metal or fixed charge, and the layer was put at the interface by hand. The potentials have no explicit long-range electrostatics. PET-MAD's energies favour large dipoles more than r²SCAN's do, so it probably exaggerates differences between layers. The slab's free faces can set its gap. The melt's height is fixed by an assumed volume for each oxide, which the added thickness mostly repeats.", "note": "This is one small glass. Its step scatters from glass to glass by 0.6 to 1.2 V, depending on the layer, so only the mean of many is a prediction. A state's shares are of its weight inside VASP's PAW spheres, and another division would give other shares.", "zero_of_the_shifts": "The blank only adds HfO₂ to HfO₂, which should shift nothing, yet its vacuum step lies 0.26 ± 0.05 V from that of the stack with no layer, for an unknown cause. So the zero of these shifts is unsure by about that much, and those from the blank were mostly more negative than the measured ones. This layer's mean shift is negative from the blank and positive from the stack with no layer, so the calculation doesn't show which way it moves a threshold.", "threshold_shift_of_all_cells_V": {"mean": -0.176, "standard_error": 0.08, "cells": 125, "mean_from_the_stack_with_no_layer": 0.092}, "r2SCAN": {"vacuum_step_hafnia_less_silica_eV": -1.083, "slab_gap_eV": 4.024, "highest_filled_state_shares": {"O": 0.9, "Si": 0.0, "Hf": 0.06, "Gd": 0.04, "Ge": 0.0}, "lowest_empty_state_shares": {"O": 0.4, "Si": 0.0, "Hf": 0.15, "Gd": 0.1, "Ge": 0.35}, "threshold_shift_V": 0.286, "largest_force_left_eV_per_angstrom": 0.143, "dopants": {"Gd": {"effective_coordination_number": 4.79, "oxygen_bond_angstrom": 2.284, "share_of_its_oxygens_on_Si": 0.0, "share_of_its_oxygens_on_Hf": 0.89}, "Ge": {"effective_coordination_number": 4.13, "oxygen_bond_angstrom": 1.771, "share_of_its_oxygens_on_Si": 0.17, "share_of_its_oxygens_on_Hf": 0.74}}, "Si_O_Si_bridges": 46, "oxygens_on_one_Si": 4, "O_O_bonds": 0}, "structure_from_the_learned_potentials": {"cell_angstrom": [10.5, 10.5, 29.0], "elements": "O Si O O Si O O O Si O O O Si Si O O Si O O Si Si Si O O O O O O O Si Si O O Si O Si Si O Si O O O O O O O Si O O Si O Si O Si O Si O O O Si O O O Si O O Si Si O O O O O O Hf O O Hf O Hf O Hf O O Hf O O O O O O Hf O O Hf Hf O O Hf O Hf O O O O O O Hf Hf Hf O Hf O Hf Hf O Hf O O O O Hf O O O Hf Hf O O Hf O O O Hf O O Hf O O O Hf O O O Gd O O O O Ge Ge O O Ge Ge O O Ge Gd O O O O O O O Ge", "tags": "11101001111001111000000001101101110011010000100011111010011010010000101122212222121121212211212111112211211111222112112211221221122212111222122111111111111111111111111", "positions_angstrom": [[0.521, 8.54, 12.271], [9.776, 9.531, 11.907], [5.975, 6.156, 9.09], [5.727, 4.44, 7.264], [4.357, 8.339, 11.578], [9.86, 3.636, 5.864], [4.069, 10.345, 7.603], [7.652, 7.797, 10.418], [0.823, 1.604, 11.781], [6.828, 3.742, 9.539], [5.788, 8.042, 12.277], [3.89, 1.062, 5.26], [5.192, 7.603, 6.048], [6.507, 2.089, 12.42], [0.901, 4.761, 9.975], [3.232, 5.738, 9.07], [1.628, 6.009, 9.196], [2.062, 2.992, 5.613], [9.553, 6.292, 6.022], [6.739, 4.906, 8.422], [4.602, 10.347, 6.058], [10.162, 10.208, 6.49], [0.714, 2.523, 7.8], [4.682, 3.587, 5.176], [3.867, 2.398, 7.519], [8.412, 8.952, 12.62], [2.303, 1.134, 12.271], [0.279, 1.008, 5.693], [8.737, 2.037, 8.973], [8.514, 8.656, 9.333], [3.622, 2.554, 5.899], [1.427, 7.306, 10.166], [4.897, 1.874, 12.196], [7.374, 7.791, 12.03], [6.201, 0.14, 6.225], [4.479, 6.776, 8.892], [1.51, 7.35, 11.792], [0.642, 1.525, 10.185], [4.22, 1.172, 8.545], [3.465, 1.219, 9.953], [7.399, 4.626, 5.288], [4.439, 8.884, 5.35], [8.222, 4.952, 7.735], [5.248, 6.187, 5.254], [5.868, 1.398, 8.88], [1.017, 6.368, 7.73], [5.783, 4.693, 5.672], [9.318, 7.638, 8.358], [1.0, 5.885, 12.333], [0.35, 4.608, 11.52], [4.176, 9.919, 11.701], [3.75, 0.942, 11.545], [10.243, 0.53, 12.401], [8.778, 4.847, 6.189], [7.279, 1.634, 11.069], [7.301, 9.563, 6.728], [8.658, 9.953, 5.949], [0.736, 3.171, 12.199], [3.049, 7.621, 12.259], [10.303, 7.266, 7.114], [6.723, 3.683, 12.667], [10.142, 0.188, 8.044], [4.367, 7.405, 7.419], [7.185, 2.153, 9.534], [7.586, 9.566, 8.33], [0.325, 8.695, 6.46], [10.347, 1.604, 8.812], [0.586, 2.57, 6.185], [9.233, 4.634, 11.536], [6.732, 8.081, 6.325], [9.483, 9.545, 10.306], [4.376, 7.931, 10.014], [8.695, 9.55, 21.809], [5.196, 6.828, 22.009], [1.697, 8.302, 23.394], [6.95, 8.263, 20.171], [3.438, 1.906, 23.818], [10.442, 0.465, 22.288], [5.189, 4.298, 21.812], [10.443, 5.714, 22.295], [8.289, 3.022, 17.69], [5.198, 8.301, 23.399], [3.386, 5.482, 20.226], [2.591, 2.237, 16.453], [6.944, 0.464, 22.296], [4.085, 10.138, 15.118], [6.942, 1.903, 23.823], [6.826, 3.076, 19.835], [10.446, 9.597, 23.762], [1.694, 6.827, 22.006], [3.298, 8.152, 19.618], [6.804, 1.579, 18.331], [1.692, 1.578, 22.002], [2.895, 10.087, 17.64], [8.69, 3.05, 23.399], [1.436, 3.478, 19.917], [8.652, 8.178, 18.335], [8.816, 4.287, 14.396], [5.374, 9.331, 16.235], [6.555, 1.275, 16.291], [1.69, 3.049, 23.396], [6.949, 9.597, 23.772], [0.629, 8.08, 19.545], [6.946, 0.343, 20.148], [3.445, 7.157, 23.818], [5.082, 2.599, 18.106], [3.545, 0.193, 20.105], [4.964, 4.15, 19.587], [10.107, 1.58, 17.808], [1.629, 9.738, 19.369], [10.442, 1.902, 23.819], [3.444, 5.714, 22.293], [8.695, 6.828, 22.008], [3.5, 1.428, 18.33], [1.884, 6.566, 19.276], [8.693, 1.58, 22.006], [8.513, 4.114, 19.662], [5.406, 10.301, 18.123], [3.448, 9.6, 23.77], [10.447, 7.155, 23.823], [10.021, 2.775, 19.586], [8.706, 4.702, 16.331], [5.201, 9.548, 21.813], [5.194, 1.576, 22.009], [6.864, 5.621, 20.13], [8.697, 8.301, 23.396], [6.943, 5.713, 22.297], [0.234, 5.321, 20.137], [2.048, 7.012, 17.385], [3.443, 0.464, 22.292], [6.933, 4.346, 23.773], [1.7, 9.549, 21.809], [7.285, 9.367, 15.473], [5.19, 3.052, 23.398], [1.502, 1.632, 18.806], [10.366, 0.1, 20.165], [8.588, 9.64, 19.754], [8.684, 4.3, 21.815], [6.947, 7.154, 23.824], [1.69, 4.298, 21.812], [5.024, 9.123, 19.771], [10.435, 4.346, 23.769], [3.439, 4.349, 23.77], [6.059, 7.518, 17.956], [2.061, 10.287, 15.691], [8.498, 0.387, 18.14], [7.677, 6.422, 12.817], [9.379, 0.586, 15.578], [4.729, 5.171, 17.872], [7.678, 0.633, 15.146], [1.71, 3.766, 16.558], [1.817, 4.466, 18.2], [4.745, 7.458, 15.793], [8.103, 4.734, 12.886], [5.498, 6.236, 16.768], [0.982, 8.318, 15.281], [0.008, 3.258, 16.572], [1.153, 6.677, 15.949], [9.428, 8.859, 16.39], [3.406, 2.872, 19.914], [0.412, 10.179, 17.454], [1.848, 5.108, 15.41], [6.891, 5.473, 16.049], [9.903, 6.402, 16.159], [7.147, 1.16, 13.576], [8.449, 5.599, 18.284], [7.436, 6.97, 18.986]]}, "structure_after_r2SCAN": {"cell_angstrom": [10.5, 10.5, 29.0], "elements": "O Si O O Si O O O Si O O O Si Si O O Si O O Si Si Si O O O O O O O Si Si O O Si O Si Si O Si O O O O O O O Si O O Si O Si O Si O Si O O O Si O O O Si O O Si Si O O O O O O Hf O O Hf O Hf O Hf O O Hf O O O O O O Hf O O Hf Hf O O Hf O Hf O O O O O O Hf Hf Hf O Hf O Hf Hf O Hf O O O O Hf O O O Hf Hf O O Hf O O O Hf O O Hf O O O Hf O O O Gd O O O O Ge Ge O O Ge Ge O O Ge Gd O O O O O O O Ge", "tags": "11101001111001111000000001101101110011010000100011111010011010010000101122212222121121212211212111112211211111222112112211221221122212111222122111111111111111111111111", "positions_angstrom": [[0.523, 8.585, 12.237], [9.758, 9.557, 11.909], [5.976, 6.158, 9.086], [5.727, 4.44, 7.264], [4.313, 8.369, 11.569], [9.86, 3.636, 5.864], [4.069, 10.345, 7.603], [7.64, 7.823, 10.42], [0.757, 1.651, 11.787], [6.819, 3.734, 9.523], [5.758, 8.152, 12.263], [3.89, 1.062, 5.26], [5.192, 7.603, 6.048], [6.42, 2.156, 12.352], [0.868, 4.785, 9.976], [3.228, 5.741, 9.075], [1.623, 6.018, 9.197], [2.062, 2.992, 5.613], [9.553, 6.292, 6.022], [6.739, 4.906, 8.422], [4.602, 10.347, 6.058], [10.162, 10.208, 6.49], [0.714, 2.523, 7.8], [4.682, 3.587, 5.176], [3.867, 2.398, 7.519], [8.398, 8.986, 12.626], [2.247, 1.221, 12.264], [0.279, 1.008, 5.693], [8.732, 2.034, 8.955], [8.515, 8.663, 9.333], [3.622, 2.554, 5.899], [1.417, 7.322, 10.152], [4.824, 1.915, 12.118], [7.335, 7.856, 12.026], [6.201, 0.14, 6.225], [4.479, 6.776, 8.892], [1.487, 7.368, 11.778], [0.61, 1.529, 10.194], [4.22, 1.172, 8.545], [3.42, 1.213, 9.923], [7.399, 4.626, 5.288], [4.439, 8.884, 5.35], [8.222, 4.952, 7.735], [5.248, 6.187, 5.254], [5.859, 1.392, 8.875], [1.017, 6.368, 7.73], [5.783, 4.693, 5.672], [9.318, 7.638, 8.358], [0.934, 5.925, 12.322], [0.272, 4.661, 11.506], [4.05, 9.937, 11.697], [3.67, 0.968, 11.52], [10.207, 0.557, 12.424], [8.778, 4.847, 6.189], [7.25, 1.645, 11.055], [7.301, 9.563, 6.728], [8.658, 9.953, 5.949], [0.616, 3.213, 12.184], [3.03, 7.604, 12.245], [10.303, 7.266, 7.114], [6.617, 3.758, 12.538], [10.142, 0.188, 8.044], [4.367, 7.405, 7.419], [7.181, 2.149, 9.517], [7.586, 9.566, 8.33], [0.325, 8.695, 6.46], [10.347, 1.604, 8.812], [0.586, 2.57, 6.185], [9.156, 4.721, 11.513], [6.732, 8.081, 6.325], [9.47, 9.568, 10.307], [4.374, 7.937, 10.011], [8.219, 9.766, 21.741], [4.72, 7.044, 21.94], [1.22, 8.518, 23.326], [6.41, 8.484, 20.027], [2.962, 2.122, 23.75], [9.966, 0.681, 22.22], [4.713, 4.514, 21.744], [9.966, 5.93, 22.227], [7.876, 3.179, 17.643], [4.722, 8.517, 23.33], [2.936, 5.685, 20.165], [2.202, 2.444, 16.415], [6.468, 0.68, 22.227], [3.731, 10.238, 15.146], [6.465, 2.119, 23.755], [6.377, 3.3, 19.754], [9.97, 9.813, 23.693], [1.218, 7.043, 21.938], [2.885, 8.357, 19.538], [6.358, 1.779, 18.267], [1.216, 1.794, 21.934], [2.446, 10.326, 17.635], [8.214, 3.266, 23.331], [0.957, 3.7, 19.858], [8.305, 8.323, 18.406], [8.61, 4.349, 14.384], [5.058, 9.392, 16.186], [6.182, 1.512, 16.23], [1.214, 3.266, 23.327], [6.473, 9.813, 23.703], [0.237, 8.269, 19.484], [6.448, 0.557, 20.099], [2.969, 7.374, 23.75], [4.633, 2.764, 18.075], [3.083, 0.429, 20.059], [4.509, 4.338, 19.53], [9.661, 1.74, 17.768], [1.166, 9.945, 19.336], [9.966, 2.119, 23.751], [2.967, 5.93, 22.225], [8.218, 7.044, 21.939], [3.009, 1.664, 18.274], [1.48, 6.779, 19.196], [8.216, 1.797, 21.938], [8.072, 4.315, 19.605], [5.02, 10.421, 18.015], [2.972, 9.816, 23.701], [9.971, 7.371, 23.754], [9.56, 2.979, 19.557], [8.328, 4.81, 16.292], [4.725, 9.764, 21.745], [4.718, 1.793, 21.941], [6.437, 5.845, 20.083], [8.22, 8.517, 23.328], [6.467, 5.929, 22.228], [-0.236, 5.529, 20.072], [1.654, 7.235, 17.307], [2.967, 0.68, 22.224], [6.457, 4.562, 23.704], [1.224, 9.765, 21.74], [6.971, 9.57, 15.456], [4.714, 3.268, 23.329], [1.029, 1.871, 18.738], [9.886, 0.301, 20.101], [8.093, 9.85, 19.711], [8.208, 4.516, 21.746], [6.471, 7.37, 23.755], [1.214, 4.515, 21.744], [4.544, 9.4, 19.724], [9.959, 4.562, 23.701], [2.962, 4.565, 23.702], [5.818, 7.652, 17.665], [1.678, 10.447, 15.638], [8.032, 0.56, 18.108], [7.59, 6.482, 12.811], [9.056, 0.838, 15.664], [4.375, 5.372, 17.828], [7.366, 0.84, 15.181], [1.305, 3.962, 16.521], [1.384, 4.696, 18.152], [4.384, 7.554, 15.646], [7.989, 4.791, 12.842], [5.156, 6.319, 16.608], [0.552, 8.481, 15.212], [-0.388, 3.434, 16.576], [0.759, 6.842, 15.881], [9.05, 8.988, 16.423], [2.93, 3.101, 19.836], [-0.007, 10.335, 17.481], [1.475, 5.279, 15.347], [6.5, 5.476, 15.881], [9.524, 6.521, 16.154], [7.017, 1.268, 13.546], [7.97, 5.746, 18.186], [7.003, 7.155, 18.914]]}, "run_times": ["melt and quench of 2 cells with the learned potential PET-MAD, 64 runs (167 atoms): 2,115 to 6,260 s each on 4 vCPUs (AMD EPYC, Intel Xeon).", "r²SCAN relaxation in VASP, 127 runs (167 atoms): 898 to 16,058 s each on 16 vCPUs (AMD EPYC, Intel Xeon).", "HSE06 single point in VASP, 4 runs (167 atoms): 1,691 to 2,529 s each on 16 vCPUs (AMD EPYC).", "r²SCAN relaxation in VASP, with no result as it passed its time limit: 24,004 s on 16 vCPUs (AMD EPYC)."]}